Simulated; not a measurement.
{"formula": "HgCdTe2", "space_group": "Cm", "property": "surface energy and band edges", "of": {"face": "(0 1 0)", "termination": "HgCdTe2, with HgCdTe2 at 2.30 Å beneath it as cut"}, "method": {"name": "r²SCAN+rVV10 on a slab, with HSE06 for the band edges that are marked so", "program": "dft", "known_error": "In our tests on ten faces, ionisation energies were on average 0.4 eV off in HSE06 and 0.8 in r²SCAN, and up to 1.1 and 1.7 too low (MgO), and seven faces' affinities 0.3 and 0.4 eV off on average, and up to 0.9 and 1.2; the surface energy is untested."}, "notes": ["The cut breaks 3.3 Cd–Te (2.82 Å) and 3.3 Hg–Te (2.83 Å) bonds per nm², for the two new faces together.", "The slab is bare and stoichiometric. A learned potential (PET-OMat) chose its cut and starting positions, from which r²SCAN+rVV10 relaxed it, with its middle held. A reconstruction may have been missed.", "The remaining notes are on the crystal's structure and ground state.", "The ground state's two gaps alone don't show whether spin–orbit coupling has inverted the bands.", "With spin–orbit coupling a gap in r²SCAN+rVV10 is usually too narrow, unless the bands are inverted, so it needn't be nearer the real one than the gap without."], "caution": "Some of these results are doubtful; see the notes after them.", "values": {"surface_energy_J_per_m2": 0.28, "ionisation_energy_eV": 5.18, "electron_affinity_eV": 4.86, "ionisation_energy_hse06_eV": 5.39, "electron_affinity_hse06_eV": 4.67, "gap_at_face_eV": 0.32, "tensile_surface_stress_averaged_over_directions_N_per_m": 0.3, "outer_atoms_move_out_from_slab_middle_A": {"Hg": -0.6, "Te": 0.2, "Cd": -0.61}}, "structure": {"cell": {"a": 17.09, "b": 4.605, "c": 7.965, "beta": 117.7}, "sites": [["Hg", "2a", 0, 0, 0], ["Hg", "2a", 0.25, 0, 0.5845], ["Cd", "2a", 0.4999, 0, 0.4989], ["Cd", "2a", 0.7499, 0, 0.0842], ["Te", "2a", 0.1871, 0, 0.1875], ["Te", "2a", 0.437, 0, 0.77], ["Te", "2a", 0.6866, 0, 0.688], ["Te", "2a", 0.9367, 0, 0.271]], "relaxed_in": "r²SCAN+rVV10", "starting_structure": "a calculated one from the Alexandria database", "slab": {"atoms": 64, "thickness_A": 18.4, "surface_cell": {"a": 7.97, "b": 15.13, "gamma": 89.9}}}, "ground_state": {"method": "r²SCAN+rVV10", "program": "dft", "energy_above_hull_meV_per_atom": 9, "magnetic_order": "none"}, "notes_on_the_results": {"notes": ["The values leave out spin–orbit coupling, which takes the crystal's gap from 0.32 to 0.08 eV, and can move both band edges. If it inverts the bands, the real face may have states that cross the gap.", "The remaining notes are on the crystal's structure and ground state.", "Another structure of this formula, one from the Materials Project in space group R3m, lies 5 meV per atom below the crystal.", "In r²SCAN+rVV10, a gap as narrow as this crystal's is often half the real one, or less."]}, "run_times": {"this_property": ["The learned potential PET-OMat, first guess at the structure, which DFT may not use (8 atoms): 8 s on 4 vCPUs (AMD EPYC).", "The learned potential PET-OMat, screening and relaxations of candidate slabs, 3 runs (at most 128 atoms): from 31 s (1 face) to 2.7 min (14 faces) on 16 vCPUs, summing to 3.8 min.", "r²SCAN+rVV10 relaxation in a fixed cell, 6 runs (cell with vacuum): from 42 s (24 atoms, 10 k-points, 5 steps) to 2.5 min (64 atoms, 9 k-points, 4 steps) on 16 vCPUs (AMD EPYC), summing to 9.0 min.", "r²SCAN+rVV10 single point, 11 runs (cell with vacuum): from 17 s (24 atoms, 8 k-points) to 2.3 min (64 atoms, 9 k-points) on 16 vCPUs (AMD EPYC), summing to 11 min.", "r²SCAN+rVV10 single point, 3 runs (8 atoms): from 31 s (135 k-points) to 38 s (126 k-points) on 4 vCPUs (AMD EPYC), summing to 1.7 min.", "r²SCAN+rVV10 single point with band energies, 3 runs (cell with vacuum): from 2.1 min (40 atoms, 14 k-points, bands at 18 k-points) to 4.0 min (64 atoms, 9 k-points, bands at 14 k-points) on 16 vCPUs (AMD EPYC), summing to 9.9 min.", "r²SCAN+rVV10 single point with band energies, 2 runs (8 atoms, bands at 1 k-point): 15 s (72 k-points) and 20 s (80 k-points) on 4 vCPUs (AMD EPYC).", "HSE06 single point (8 atoms, 72 k-points): 30 s on 16 vCPUs (AMD EPYC).", "HSE06 single point, 3 runs (cell with vacuum): from 2.5 min (40 atoms, 4 k-points) to 6.1 min (40 atoms, 6 k-points) on 16 vCPUs (AMD EPYC), summing to 12 min.", "Together these used 12 vCPU-hours.", "These runs were for 3 cuts of its faces together."]}}